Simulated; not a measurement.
{"formula": "Pd8TeSe2", "space_group": "C2/m", "property": "plasma frequency and Fermi velocity", "method": {"name": "r²SCAN", "program": "The DFT code and BoltzTraP2 26.3.1", "known_error": "In our tests on 28 metals, its plasma frequencies missed the measured ones by 13% in the median and were mostly too high, most of all in the magnets Fe and FeSn, at 1.7 and 2.6 times the measured."}, "notes": ["BoltzTraP2 interpolated the bands from 783 irreducible k-points. The sums over the Fermi surface are at 300 K, without spin–orbit coupling. The plasma frequency is Drude's, unscreened. All electrons are taken to have one mean free path λ, which isn't calculated. Correlations that make electrons heavier are left out."], "structure": {"cell": {"a": 14.392, "b": 4.267, "c": 6.568, "beta": 115.66}, "sites": [["Pd", "4i", 0.0885, 0, 0.4588], ["Pd", "4i", 0.1778, 0, 0.9535], ["Pd", "4i", 0.3139, 0, 0.7069], ["Pd", "4i", 0.4637, 0, 0.2028], ["Te", "2a", 0, 0, 0], ["Se", "4i", 0.3223, 0, 0.3364]], "relaxed_in": "r²SCAN", "starting_structure": "a calculated one from the Alexandria database"}, "values": {"plasma_frequency_eV": 3.45, "rms_fermi_velocity_1e5_m_per_s": 4.03, "resistivity_times_mean_free_path_1e-16_ohm_m2": 17.5, "lowest_plasma_frequency_eV": 2.47, "highest_plasma_frequency_eV": 3.95, "resistivity_times_mean_free_path_along_best_axis_1e-16_ohm_m2": 13.2, "resistivity_times_mean_free_path_along_worst_axis_1e-16_ohm_m2": 31.8}, "ground_state": {"method": "r²SCAN", "program": "dft", "energy_above_hull_meV_per_atom": 72, "magnetic_order": "none"}, "notes_on_the_results": {"notes": ["The plasma frequency is 3.95 eV along c, 3.74 along b and 2.47 normal to the bc plane, with a root mean square of 3.45. On their own k-mesh, these sums have 0.46 states per eV and atom at the Fermi level.", "The resistivity times λ is 13.2 × 10⁻¹⁶ Ω m² along c, 15.4 along b and 31.8 normal to the bc plane, with a harmonic mean of 17.5."]}, "run_times": {"this_property": ["r²SCAN single point with band energies, 5 runs (11 atoms, 243 k-points): from 10 s (bands at 304 k-points) to 39 s (bands at 320 k-points) on 16 vCPUs, summing to 2.2 min.", "BoltzTraP2, band interpolation and Boltzmann transport, 3 runs (11 atoms, 6 bands): from 4 s (121 irreducible k-points) to 6 s (783 irreducible k-points) on 4 vCPUs (AMD EPYC), summing to 14 s.", "Together these used 36 vCPU-minutes."]}}